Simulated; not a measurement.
{"formula": "CaCd2Cl6", "space_group": "R3", "property": "band gap", "method": {"name": "HSE06, without phonons or spin–orbit coupling, but for the values that name the coupling", "program": "dft"}, "notes": ["HSE06's band edges were sought on its k-mesh, at points where the ground state's bands lie at or near their edges, and where its own levels pointed to a narrower gap. So a place that symmetry doesn't fix is usually taken from those bands, and is only rough.", "Coordinates of k are in the reciprocal axes of the conventional cell."], "values": {"band_gap_eV": 5.02, "gap_type": "indirect, but nearly direct", "valence_top_at": "near k = (0, 0, 0.4)", "conduction_bottom_at": "Γ", "least_direct_gap_eV": 5.04, "least_direct_gap_at": "Γ", "band_gap_with_spin_orbit_eV": 5.01}, "structure": {"cell": {"a": 6.656, "c": 18.138}, "sites": [["Ca", "3a", 0, 0, 0], ["Cd", "3a", 0, 0, 0.3113], ["Cd", "3a", 0, 0, 0.5012], ["Cl", "9b", 0.0051, 0.326, 0.9043], ["Cl", "9b", 0.0222, 0.6575, 0.0724]], "relaxed_in": "r²SCAN+rVV10", "starting_structure": "a calculated one from the Alexandria database"}, "ground_state": {"method": "r²SCAN+rVV10", "program": "dft", "energy_above_hull_meV_per_atom": 43, "band_gap_eV": 4.24, "magnetic_order": "none"}, "notes_on_the_results": {"notes": ["At their nearest, the two edges' k-points lie 0.14 Å⁻¹ apart.", "The gap with spin–orbit coupling is HSE06's, less the 0.01 eV that the coupling takes from the gap in r²SCAN on this structure."], "on_the_method": {"known_error": "In our tests on ten ionic halides to which it gave 4 to 6 eV, HSE06 was 1.1 to 2.6 eV narrower than the measured band gap."}}, "run_times": {"this_property": ["HSE06 single point with band energies (9 atoms, 25 k-points, bands at 5 k-points): 33 s on 16 vCPUs (Intel Xeon).", "r²SCAN single point, 2 runs (9 atoms): 13 s (50 k-points) and 18 s (196 k-points) on 4 vCPUs (Intel Xeon).", "r²SCAN single point with band energies, 3 runs (9 atoms, 50 k-points): from 10 s (bands at 7 k-points) to 28 s (bands at 64 k-points) on 4 vCPUs (Intel Xeon), summing to 53 s.", "r²SCAN+SOC single point with band energies (9 atoms, 50 k-points, with a search for the band edges over many further k-points): 23 s on 16 vCPUs (Intel Xeon).", "Together these used 21 vCPU-minutes.", "Of these, the runs added for a study of the band edges with spin–orbit coupling (methods run: r²SCAN, r²SCAN+SOC) used 12 vCPU-minutes.", "A calculation may also rest on runs that weren't added for it."]}}